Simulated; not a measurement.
{"formula": "KFeS2", "space_group": "C2/c", "property": "band gap", "method": {"name": "HSE06, without phonons or spin–orbit coupling", "program": "dft", "known_error": "In our tests on 44 magnetic insulators of 3d metals, HSE06 missed the measured gap, mostly an edge of absorption, by 0.7 eV on average, and was usually too wide."}, "notes": ["HSE06 can open a false gap in a magnetic chalcogenide, pnictide or intermetallic compound of V, Cr, Fe, Co or Ni that is really a metal, or make a real gap far too wide: in one of our tests three times the measured one.", "Coordinates of k are in the reciprocal axes of the conventional cell.", "The remaining notes are on the crystal's structure and ground state.", "r²SCAN can choose the wrong magnetic order, or give one to a crystal that really has none."], "values": {"band_gap_eV": 2.47, "gap_type": "indirect", "valence_top_at": "zone-boundary point k = (0, 0, 0.5)", "conduction_bottom_at": "zone-boundary point k = (0, 1, 0)", "least_direct_gap_eV": 2.63, "least_direct_gap_at": "zone-boundary point k = (0, 0, 0.5)"}, "measured": ["Measured: band gap 0.35 eV."], "structure": {"cell": {"a": 7.086, "b": 11.338, "c": 5.42, "beta": 113.23}, "sites": [["K", "4e", 0, 0.1423, 0.25], ["Fe", "4e", 0, 0.5036, 0.25], ["S", "8f", 0.1949, 0.3911, 0.1067]], "relaxed_in": "r²SCAN", "starting_structure": "a measured one from the Crystallography Open Database"}, "ground_state": {"method": "r²SCAN", "program": "dft", "energy_above_hull_meV_per_atom": 0, "band_gap_eV": 1.26, "magnetic_order": "antiferromagnetic"}, "run_times": {"this_property": ["HSE06 single point with band energies (8 atoms, 36 k-points, bands at 4 k-points, spin-polarised): 34 s on 16 vCPUs (AMD EPYC)."]}}